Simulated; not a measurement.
{"formula": "HfTi7N8", "space_group": "Fm-3m", "property": "surface energy and work function", "of": {"face": "(1 0 0)", "terminations": ["HfTi3N4, with Ti4N4 at 2.14 Å beneath it as cut", "Ti4N4, with HfTi3N4 at 2.14 Å beneath it as cut"]}, "method": {"name": "r²SCAN on a slab", "program": "dft", "known_error": "In our r²SCAN tests, work functions were 0.2 eV too low on average and up to 0.7 (37 faces of 16 crystals), and five elements' mean surface energies within 21% of measurement; compounds' are untested."}, "notes": ["The surface stress is rough: in our test on one face of a metal, it went from 0.8 to 1.9 N/m with the mesh and the thickness.", "The slab's two sides differ, so its energy and stress are their means, and any pair of numbers is in the order of the terminations.", "The slab is bare and stoichiometric. A learned potential (PET-OMat) chose its cut and starting positions, from which r²SCAN relaxed it, with its middle held. A reconstruction may have been missed, and no other thickness was tried.", "The values leave out spin–orbit coupling."], "values": {"mean_surface_energy_J_per_m2": 1.49, "work_function_eV": [2.52, 2.77], "mean_tensile_surface_stress_averaged_over_directions_N_per_m": 3.8, "outer_atoms_move_out_from_slab_middle_A": [{"Hf": -0.03, "Ti": -0.16, "N": 0.04}, {"N": 0.03, "Ti": -0.14}]}, "structure": {"cell": {"a": 8.554}, "sites": [["Hf", "4a", 0, 0, 0], ["Ti", "4b", 0.5, 0.5, 0.5], ["Ti", "24d", 0, 0.25, 0.25], ["N", "8c", 0.25, 0.25, 0.25], ["N", "24e", 0.254, 0, 0]], "relaxed_in": "r²SCAN", "starting_structure": "an ordered model of a disordered alloy, made by putting other elements into a structure from the Materials Project or the Crystallography Open Database and relaxing it with the learned potential PET-OMat", "slab": {"atoms": 48, "thickness_A": 12.8, "surface_cell": {"a": 6.05, "b": 6.05, "gamma": 90.0}}}, "ground_state": {"method": "r²SCAN", "program": "dft", "energy_above_hull_meV_per_atom": 19, "magnetic_order": "none"}, "notes_on_the_results": {"notes": ["The cut breaks 32.8 Ti–Ti (3.02 Å), 19.1 Ti–N (2.10 to 2.14 Å), 10.9 Hf–Ti (3.02 Å) and 2.7 Hf–N (2.17 Å) bonds per nm², for the two new faces together."]}, "run_times": {"this_property": ["The learned potential PET-OMat, first guess at the structure, which DFT may not use (16 atoms): 8 s on 4 vCPUs (AMD EPYC).", "The learned potential PET-OMat, screening and relaxations of candidate slabs, 4 runs: from 31 s (at most 112 atoms, 1 face) to 76 s (at most 112 atoms, 7 faces) on 16 vCPUs, summing to 3.6 min.", "r²SCAN relaxation in a fixed cell, 4 runs (cell with vacuum): from 29 s (48 atoms, 36 k-points, 5 steps) to 66 s (64 atoms, 30 k-points, 6 steps) on 16 vCPUs (AMD EPYC), summing to 3.5 min.", "r²SCAN single point, 4 runs (cell with vacuum): from 31 s to 93 s (both of those: 48 atoms, 81 k-points) on 16 vCPUs (AMD EPYC), summing to 4.2 min.", "r²SCAN single point, 3 runs (16 atoms): from 79 s (1,134 k-points) to 2.6 min (1,386 k-points) on 4 vCPUs (AMD EPYC), summing to 5.5 min.", "Together these used 3.4 vCPU-hours.", "These runs were for 4 cuts of its faces together."]}}